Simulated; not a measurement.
{"formula": "CuP4", "space_group": "P2_1/c", "property": "electric field gradients and quadrupole couplings", "method": {"name": "r²SCAN", "program": "dft", "known_error": "In our tests on 74 crystals, 83 quadrupole couplings of various elements lay typically 10% from the measured ones, and within 25% four times in five, though small ones can be far off."}, "notes": ["The gradients are for atoms at rest. Vzz is the tensor's principal value of largest size. A coupling is the size of eQVzz/h, for the isotope's tabulated quadrupole moment Q (Stone, IAEA, INDC(NDS)-0833, 2021). A site's number counts its element's sites in the structure's order."], "caution": "Some of these results are doubtful; see the notes after them.", "values": {"sites": {"Cu": {"Vzz_1e21_V_per_m2": -1.4, "asymmetry": 0.41, "Vzz_axis": "at 79° to its shortest bond (to P)", "isotope": "63Cu", "quadrupole_coupling_size_MHz": 7.46, "highest_NQR_line_MHz": 3.83}, "P1": {"Vzz_1e21_V_per_m2": -6.04, "asymmetry": 0.86}, "P2": {"Vzz_1e21_V_per_m2": -6.39, "asymmetry": 0.08}}}, "structure": {"cell": {"a": 4.9, "b": 4.916, "c": 7.048, "beta": 98.14}, "sites": [["Cu", "2a", 0, 0, 0], ["P", "4e", 0.2249, 0.1973, 0.7542], ["P", "4e", 0.3921, 0.6323, 0.0922]], "relaxed_in": "r²SCAN", "starting_structure": "a calculated one from the Alexandria database"}, "ground_state": {"method": "r²SCAN", "program": "dft", "energy_above_hull_meV_per_atom": 91, "magnetic_order": "none"}, "notes_on_the_results": {"notes": ["By Löwdin's projections, Cu's d orbitals hold 9.65 electrons, and dxy + dx²−y² − (dxz + dyz)/2 − dz² is −0.12, with z along the axis of Vzz. These counts move charge from anions to cations, so they compare only between sites with like neighbours, and to about 0.03 electron. A positive imbalance makes Vzz more positive, but uneven p orbitals, which aren't counted, often outweigh it.", "At P1 and P2, a coarser mesh of k-points may change the gradient by up to a quarter, or by 0.04 × 10²¹ V/m² where it is small.", "Where the asymmetry is near 1, Vzz's sign and axis say little."]}, "run_times": {"this_property": ["r²SCAN single point with electric field gradients, 2 runs (10 atoms): 12 s (1,120 k-points) and 22 s (2,340 k-points) on 16 vCPUs (AMD EPYC).", "r²SCAN single point (10 atoms, 540 k-points): 10 s on 16 vCPUs (AMD EPYC).", "Together these used 12 vCPU-minutes."]}}